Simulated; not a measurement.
{"fragment": "cyclo[C(CH2CH3)CH2CH2CH2CH2]", "formula": "C7H13", "face": "Co(0001)", "about": "Part of a network of reactions for the thermal atomic layer deposition of Co on itself. The slab was cut from the crystal at rev-vdW-DF2's lattice (a = 2.478, c = 4.003 Å), and is 6.0 Å thick, with its lowest 50% of atoms held. It's a magnet in rev-vdW-DF2, with up to 1.7 μB on an atom, and the learned potentials that proposed its structures take no spin. In rev-vdW-DF2's tests of this slab with Cl, CO and an adatom, a finer k-mesh than the energies' moved an energy of adsorption by up to 0.02 eV (1.2%), a wider cell (where the site was the same) by 0.01 eV (0.7%), and more held layers by 0.02 eV (0.9%), where the percentages are of those energies' mean size. r²SCAN+rVV10 makes the clean slab a stronger magnet than rev-vdW-DF2 does (1.80 μB an atom against 1.67), and can stand apart on it: counted from CH₄ and H₂, it puts a C atom 0.67 eV higher, against at most 0.13 on the pure metals without spin.", "method": "Plane-wave PAW DFT. rev-vdW-DF2 made the structures and vibrations, from starts that learned potentials proposed, and r²SCAN+rVV10, optB88-vdW and RPBE are single points on those structures. optB88-vdW is close kin to rev-vdW-DF2, so their agreement shows little, and RPBE has no dispersion, so it binds large fragments too weakly. A star marks what is adsorbed. Each fragment is alone in its cell on a clean face, where a film that grows is crowded and rough. Energies are electronic, with no zero-point energy unless they say so. The slab is Co64, with its lowest 32 atoms held, in a cell of 0.85 nm² by 25 Å, with a dipole correction. Its k-mesh is 2×2 shifted for structures and 3×3 shifted for energies, which are extrapolated from a Gaussian smearing of 0.2 eV. Each energy had a search for lower electronic states. rev-vdW-DF2's also tested for a magnet, and the other methods have spin only where it found one. Free molecules and solids were relaxed in rev-vdW-DF2 too, in cells and meshes of their own, and each method has one cutoff for them and the slab. Atoms count as bonded within 1.22 times the sum of their covalent radii plus 0.1 Å, and hollows of different stacking aren't told apart. Wavenumbers are with the slab held still, so by the reduced mass the stretch of a bond to one of its atoms is too low, by up to about half where that atom is much the lighter.", "search": "The learned potential PET-MAD relaxed 112 starts, which were made by docking it at random sites. It then tried 96 changes to the lowest. Another learned potential relaxed 144 more starts. DFT relaxed 5 of the proposed structures.", "known_errors": ["Against 9 binding energies of H, O and small molecules on Ru, Rh and Ir, derived from measurements, the mean absolute error was 0.33 eV (29% of the mean size) in rev-vdW-DF2, 0.49 (43%) in r²SCAN+rVV10, 0.33 (29%) in optB88-vdW and 0.29 (25%) in RPBE. In rev-vdW-DF2, all of them were too strong. RPBE's error is mostly that of NH₃ and two alkanes, which it binds too weakly or not at all. In rev-vdW-DF2, 7 differences between them of over 0.2 eV (0.61 on average) were 25% off, and 100% had the right sign. So rev-vdW-DF2 missed our pass mark (0.2 eV and 25%, with differences under 50% off and 85% right in sign). Trends between faces are barely tested. No measured case had a halogen, a precursor or a large ligand, or was on Mo or a compound.", "A random 75 early fragments were searched again, about three times as hard and from another seed. In rev-vdW-DF2 that found a state over 0.1 eV lower (3% of a mean formation energy) in 6 of them, by at most 0.8 eV. The larger ones among them had had about 50 to 65 starts on PET-MAD, where later ones have 112."], "first_starts_that_became_something_else_on_PET-MAD": {"cyclo[C(CHCH3)CH2CH2CH2CH2]* + H*": 19, "cyclo[C(CH2CH3)CH2CH2CH2CH]* + H*": 14, "cyclo[C(CHCH3)CH2CH2CH2CH]* + 2 H*": 4, "cyclo[C(CHCH3)CHCH2CH2CH]* + 3 H*": 4, "others": 1}, "formation_energy_eV": {"reaction": "7 CH4(g) → cyclo[C(CH2CH3)CH2CH2CH2CH2]* + 7.5 H2(g)", "rev-vdW-DF2": 5.02, "r²SCAN+rVV10": 5.64, "optB88-vdW": 4.97, "RPBE": 7.57, "range": "2.60 eV, 45% of their mean size (0.67 eV without RPBE)", "signs": "agree"}, "in_rev-vdW-DF2": {"bonded": "C to 1 Co", "bonds_to_the_slab_Å": {"C8–Co(s)": [2.05]}, "own_bonds_Å": {"C1–C5": 1.52, "C5–C8": 1.55, "C8–C9": 1.54, "C9–C12": 1.56, "C12–C15": 1.55, "C8–C18": 1.54, "C15–C18": 1.54}, "bader_charge_e": -0.22, "bader_charges_e": {"C1": 0.02, "C5": 0.04, "C8": -0.15, "C9": 0.01, "C12": 0.03, "C15": 0.03, "C18": 0.02}, "work_function_eV": {"clean": 5.21, "with_it": 4.2}, "d_band_centre_of_the_bonded_atoms_when_clean_eV": -1.39, "moment_of_the_cell_μB": {"clean": 106.89, "with_it": 106.16}, "largest_move_of_a_slab_atom_Å": 0.17, "wavenumbers_cm-1": "55 56 65 127 140 144 153 163 190 269 289 372 439 609 645 717 763 767 793 869 879 895 940 987 990 1001 1034 1049 1102 1138 1163 1177 1215 1235 1266 1269 1279 1294 1310 1337 1348 1368 1387 1409 1432 1435 1451 2589 2671 2775 2858 2876 2949 2952 2961 2964 2971 2986 3005 3006", "poses_and_their_eV_above_it_on_the_structures_mesh": [["C to 1 Co", 0.0], ["C to 1 Co", 0.02], ["C to 1 Co (×2); H to 1 Co", 0.04], ["C to 1 Co (×2); H to 1 Co", 0.05]], "structure_Å": "C1 0.00 0.00 3.11; H2 0.70 0.72 3.56; H3 0.44 -0.31 2.13; H4 -0.01 -0.90 3.73; C5 -1.38 0.61 2.94; H6 -1.30 1.61 2.46; H7 -1.78 0.82 3.96; C8 -2.45 -0.22 2.19; C9 -3.83 0.29 2.60; H10 -4.66 -0.07 1.92; H11 -3.90 1.39 2.62; C12 -4.14 -0.36 3.98; H13 -5.19 -0.68 4.04; H14 -3.98 0.36 4.80; C15 -3.17 -1.56 4.10; H16 -3.68 -2.49 4.38; H17 -2.40 -1.38 4.86; C18 -2.51 -1.67 2.71; H19 -3.20 -2.29 2.07; H20 -1.54 -2.20 2.71; Co(s) -2.12 -0.10 0.17"}, "run_times": ["a search for a fragment's poses with the learned potential PET-MAD (84 atoms): 1,395 s on 16 vCPUs (Intel Xeon).", "relaxations with a learned potential, and not DFT (84 atoms): 24 s on one shared H100.", "rev-vdW-DF2 relaxation of a slab, 6 runs (64 to 84 atoms): 82 to 858 s each on 16 vCPUs (AMD EPYC, Intel Xeon).", "rev-vdW-DF2 single point on a slab, with a search for lower electronic states, 3 runs (64 to 84 atoms): 125 to 431 s each on 16 vCPUs (AMD EPYC, Intel Xeon).", "r²SCAN+rVV10 single point on a slab, with a search for lower electronic states, 2 runs (64 to 84 atoms): 301 to 321 s each on 16 vCPUs (AMD EPYC).", "optB88-vdW single point on a slab, with a search for lower electronic states, 2 runs (64 to 84 atoms): 136 to 596 s each on 16 vCPUs (AMD EPYC, Intel Xeon).", "RPBE single point on a slab, with a search for lower electronic states, 2 runs (64 to 84 atoms): 103 to 167 s each on 16 vCPUs (AMD EPYC).", "rev-vdW-DF2 force constants of an adsorbate by finite differences in the DFT code, 4 runs (84 atoms): 939 to 2,419 s each on 16 vCPUs (AMD EPYC, Intel Xeon)."]}